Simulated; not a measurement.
{"series": "Films of melt-quenched TaN between two crystals of W(110)", "what_changes": "the film's thickness", "about": "These values are gathered from the members' own records, and the series may have further members that aren't given here. A pair of members is compared in the methods that have both. The methods disagree on it if two put it in opposite orders, each by more than any stated margin, and it's otherwise too close to tell if one is within that margin. Signs are counted likewise. A percentage is null where the mean size is within the margin. Agreement between methods doesn't show that they're right.", "quantities": [{"quantity": "the specific resistance at 300 K, in fΩ m²", "methods_and_checks": ["Landauer transmission at zero bias between perfect leads, by plane-wave DFT, with every method on one structure. The value is 1/G − (1/G₁ + 1/G₂)/2, where G₁ and G₂ are the ballistic conductances of the two leads alone. Each quenched film is another random sample. In our first ten, a film's three samples spanned a median 19% in resistance, and 5% (but up to 42%) in rigid work. So a difference of that size between members may be chance, however well the methods agree on it. This method missed its lab check. On sharp joins of 27 pairs of elemental metals, the main method differed from the resistances measured in cold, mostly sputtered multilayers by a factor of 1.8 on average, with 16 too high, and several off by over threefold. A magnet counted by a quarter of the sum of its two spins' resistances. Without the 4 pairs that mix most in those samples the mean factor was 1.6. Where two pairs' measurements differ by over 75%, it ordered them rightly 83% of the time. Through a layer of h-BN it was many orders of magnitude under the one measurement, whose transferred sheet may not have been in clean contact. We found no usable measurement for a conducting liner, a residue or a compound's join."], "members": [{"member": "about 5 Å of melt-quenched TaN", "note": "The film is disordered, apart from any layering: in its most ordered slice of 16 heavy atoms, the strongest Bragg peak off the normal has 0.65 of a lattice's amplitude, against 0.64 for random places. Of its 18 N atoms, the lower lead bonds to 3 and the upper to 5. So its formula is only what was put in, and its own metal has less N to itself than in bulk TaN. Other samples, in r²SCAN: 2.92 (0.02 J/m² higher) and 3.28 (0.21 J/m² higher).", "r²SCAN": 3.7, "PBEsol": 3.35, "LAK": 4.17}, {"member": "about 10 Å of melt-quenched TaN", "note": "The film is disordered, apart from any layering: in its most ordered slice of 16 heavy atoms, the strongest Bragg peak off the normal has 0.84 of a lattice's amplitude, against 0.71 for random places. Of its 36 N atoms, the lower lead bonds to 5 and the upper to 5. Other samples, in r²SCAN: 4.79 (0.20 J/m² higher) and 4.82 (0.43 J/m² higher).", "r²SCAN": 5.57, "PBEsol": 4.93, "LAK": 6.29}], "agreement": {"margin": 0.02, "all methods": {"on_each_member's_sign": {"agree": 2, "disagree": 0}, "on_each_pair's_order": {"agree": 1, "disagree": 0}}, "PBEsol against r²SCAN": {"on_each_member's_sign": {"agree": 2, "disagree": 0}, "on_each_pair's_order": {"agree": 1, "disagree": 0}, "mean_difference": -0.495, "mean_absolute_difference_as_percent_of_the_mean_size": 10.7, "mean_absolute_difference_in_changes_between_members_as_percent_of_their_mean_size": 15.5}, "LAK against r²SCAN": {"on_each_member's_sign": {"agree": 2, "disagree": 0}, "on_each_pair's_order": {"agree": 1, "disagree": 0}, "mean_difference": 0.595, "mean_absolute_difference_as_percent_of_the_mean_size": 12.8, "mean_absolute_difference_in_changes_between_members_as_percent_of_their_mean_size": 13.4}}}, {"quantity": "the least rigid work of separation that was found, in J/m²", "methods_and_checks": ["Plane-wave DFT, at 0 K, with the other methods as single points. Each quenched film is another random sample. In our first ten, a film's three samples spanned a median 19% in resistance, and 5% (but up to 42%) in rigid work. So a difference of that size between members may be chance, however well the methods agree on it. The stack is parted at the weakest rigid cut that was found, which may run through the film, along one of its faces or just inside a lead. The rigid work of separation leaves each half's atoms as they were. Works of adhesion missed our lab check, on 12 similar pairs, nearly all with Cu. Clean cells at 0 K differed from the measurements, most of which were made hot, by 99% of their size on average (10 too high)."], "members": [{"member": "about 5 Å of melt-quenched TaN", "note": "The film is disordered, apart from any layering: in its most ordered slice of 16 heavy atoms, the strongest Bragg peak off the normal has 0.65 of a lattice's amplitude, against 0.64 for random places. Of its 18 N atoms, the lower lead bonds to 3 and the upper to 5. So its formula is only what was put in, and its own metal has less N to itself than in bulk TaN. The cut leaves 9 Ta + 6 N of the film below it and 12 N + 9 Ta above. Other samples, in r²SCAN: 5.23 and 4.71.", "r²SCAN": 4.57, "PBEsol": 4.72, "RPBE": 3.65}, {"member": "about 10 Å of melt-quenched TaN", "note": "The film is disordered, apart from any layering: in its most ordered slice of 16 heavy atoms, the strongest Bragg peak off the normal has 0.84 of a lattice's amplitude, against 0.71 for random places. Of its 36 N atoms, the lower lead bonds to 5 and the upper to 5. The cut leaves 9 N + 9 Ta of the film below it and 27 N + 27 Ta above. Other samples, in r²SCAN: 4.96 and 4.73.", "r²SCAN": 5.24, "PBEsol": 5.38, "RPBE": 4.33}], "agreement": {"margin": 0.05, "all methods": {"on_each_member's_sign": {"agree": 2, "disagree": 0}, "on_each_pair's_order": {"agree": 1, "disagree": 0}}, "PBEsol against r²SCAN": {"on_each_member's_sign": {"agree": 2, "disagree": 0}, "on_each_pair's_order": {"agree": 1, "disagree": 0}, "mean_difference": 0.145, "mean_absolute_difference_as_percent_of_the_mean_size": 3.0, "mean_absolute_difference_in_changes_between_members_as_percent_of_their_mean_size": 1.5}, "RPBE against r²SCAN": {"on_each_member's_sign": {"agree": 2, "disagree": 0}, "on_each_pair's_order": {"agree": 1, "disagree": 0}, "mean_difference": -0.915, "mean_absolute_difference_as_percent_of_the_mean_size": 18.7, "mean_absolute_difference_in_changes_between_members_as_percent_of_their_mean_size": 1.5}}}]}